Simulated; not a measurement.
{"material": "amorphous Nd₀.₇Dy₀.₃O₁.₅ on InAs", "family": "amorphous insulators on silicon, germanium and other cubic channels", "design": {"channel": "InAs", "host": "Nd", "guest": "Dy", "share": 0.3, "nitrogen": 0}, "what": "one periodic stack of partly crystallised Nd₀.₇Dy₀.₃O₁.₅ and InAs(001), with two interfaces", "formula": "Dy17In48Nd39As40O96", "method": "A stack is periodic, with two abrupt interfaces on InAs(001), and has no native oxide, interlayer, hydrogen or fixed charge. Both of the channel's faces end in In. The insulator has just enough extra anions to take the electrons of the faces' cut bonds. The insulator was melted and quenched between the faces by the learned potential PET-MAD, with every mass set to 25 u, under restraints that keep the channel whole, its back bonds free of anions, the anions apart and the film unpolarised. Then r²SCAN relaxed it for up to about eight steps at one k-point, with the channel's inner planes held, and lined up the two sides by the potentials at their atoms. The insulator's edges are medians over 6 cells of the glass alone, which PET-MAD quenched and r²SCAN relaxed. They are from PBE0 with 1/ε∞ of exact exchange, in one snapshot of PET-MAD's zero-point and 300 K vibrations. The channel's edges are HSE06's at r²SCAN's lattice, with the valence edge raised as spin–orbit coupling raises r²SCAN's. The code is our DFT code, but for the channel's lattice and spin–orbit shift and the glass's ε∞, which are VASP's.", "check_against_measurements": {"summary": "This method failed its check, against internal photoemission from one group on 12 channels and photoemission from seven groups on silicon. Between channels, a change in the insulator's conduction edge over the channel's valence edge was 0.68 eV off (root mean square), where 0.5 was allowed and predicting no change gives 0.70. A change of insulator was 0.69 eV off for electrons, against 0.64, and 0.87 for holes, against 0.92. Without silica, both were about twice as far off as predicting no change. Against internal photoemission, the conduction edges of insulators other than silica lay 0.5 eV too low on silicon, on average, and 0.5 eV too high on germanium. Barriers for holes were 0.7 eV too high on average, and Al₂O₃'s and HfO₂'s on silicon 0.9 to 2.3 eV too high. Nine of the alloy channels weren't compared, SiGe among them. The channel's gap, which the barrier for electrons subtracts, is unchecked, as are the density, the permittivity and the bonds.", "properties": {}}, "known_limit": "Where our DFT code holds a lanthanide's 4f shell in the core, it uses pslibrary's PAW files with an added f projector. That projector was set by agreement with VASP, so a repeat in VASP isn't wholly independent.", "caveats": ["The potential feels no long-range field, and it sets where the ions near the interface end up, and so the interface's dipole. Melting eight pairs again in r²SCAN moved their mean barriers by up to 0.7 eV, and the standard errors leave that out.", "A stack has a gap if r²SCAN gives it over 0.3 eV at its one k-point. The others are averaged in, and the mean is unsound if they are the majority.", "The learned potential treated Dy as Y. DFT has Dy with its 4f shell in the core, so the edges leave out any 4f levels.", "The learned potential treated Nd as La. DFT has Nd with its 4f shell in the core, so the edges leave out any 4f levels.", "By our own rule, a cell is partly crystallised if its cations' strongest Bragg peak is over half a perfect crystal's. Glassy ones have 0.15 to 0.4 of it, and some lie between.", "The hybrid's gaps of these glasses can miss those of real films by about 2 eV either way. Silica's is 9.9 eV against a measured 8.9 (Afanas'ev and Stesmans, 2000)."], "this_stack": {"electron_barrier_ev": 2.84, "hole_barrier_ev": 1.949, "r2scan_gap_at_one_k_point_ev": 1.254}, "mean_of_all_stacks": {"electron_barrier_ev": 3.007, "hole_barrier_ev": 1.781, "percent_with_a_gap": 100.0}, "partly_crystallised": true, "strongest_bragg_peak_of_the_cations": 0.61, "mean_atom_of_the_channel_faces": {"bonds_to_insulator_anions": 2.25, "bonds_to_insulator_cations": 0.0, "bonds_along_the_face": 0.0, "share_with_under_four_bonds": 0.0}, "largest_force_left_ev_angstrom": 0.189, "quench_ps": 13.8, "structure_from_learned_potential": {"lattice_angstrom": [[12.219, 0.0, 0.0], [0.0, 12.219, 0.0], [0.0, 0.0, 34.372]], "sites_fractional": [["In", 0.9887, 0.0099, 0.4362], ["In", 0.2649, 0.2612, 0.4498], ["In", 0.0242, 0.5018, 0.4485], ["In", 0.2378, 0.7518, 0.4465], ["In", 0.4654, 0.968, 0.4489], ["In", 0.7793, 0.288, 0.437], ["In", 0.4716, 0.4933, 0.4583], ["In", 0.7732, 0.7877, 0.4422], ["As", 0.1345, 0.3724, 0.4013], ["As", 0.3773, 0.124, 0.4041], ["As", 0.1226, 0.8771, 0.3987], ["As", 0.3766, 0.6274, 0.4062], ["As", 0.6127, 0.3863, 0.4047], ["As", 0.8744, 0.1393, 0.3932], ["As", 0.6146, 0.8737, 0.4016], ["As", 0.883, 0.6291, 0.4043], ["In", 0.0097, 0.2587, 0.3529], ["In", 0.2527, 0.0037, 0.3559], ["In", 0.9992, 0.7484, 0.3549], ["In", 0.2551, 0.5031, 0.3568], ["In", 0.5037, 0.2512, 0.3571], ["In", 0.7449, 0.9987, 0.355], ["In", 0.4986, 0.745, 0.3559], ["In", 0.7502, 0.5046, 0.3581], ["As", 0.125, 0.125, 0.3111], ["As", 0.375, 0.375, 0.3111], ["As", 0.125, 0.625, 0.3111], ["As", 0.375, 0.875, 0.3111], ["As", 0.625, 0.125, 0.3111], ["As", 0.875, 0.375, 0.3111], ["As", 0.625, 0.625, 0.3111], ["As", 0.875, 0.875, 0.3111], ["In", 0.0, 0.0, 0.2666], ["In", 0.25, 0.25, 0.2666], ["In", 0.0, 0.5, 0.2666], ["In", 0.25, 0.75, 0.2666], ["In", 0.5, 0.0, 0.2666], ["In", 0.75, 0.25, 0.2666], ["In", 0.5, 0.5, 0.2666], ["In", 0.75, 0.75, 0.2666], ["As", 0.125, 0.375, 0.2222], ["As", 0.375, 0.125, 0.2222], ["As", 0.125, 0.875, 0.2222], ["As", 0.375, 0.625, 0.2222], ["As", 0.625, 0.375, 0.2222], ["As", 0.875, 0.125, 0.2222], ["As", 0.625, 0.875, 0.2222], ["As", 0.875, 0.625, 0.2222], ["In", 0.0, 0.25, 0.1777], ["In", 0.25, 0.0, 0.1777], ["In", 0.0, 0.75, 0.1777], ["In", 0.25, 0.5, 0.1777], ["In", 0.5, 0.25, 0.1777], ["In", 0.75, 0.0, 0.1777], ["In", 0.5, 0.75, 0.1777], ["In", 0.75, 0.5, 0.1777], ["As", 0.125, 0.125, 0.1333], ["As", 0.375, 0.375, 0.1333], ["As", 0.125, 0.625, 0.1333], ["As", 0.375, 0.875, 0.1333], ["As", 0.625, 0.125, 0.1333], ["As", 0.875, 0.375, 0.1333], ["As", 0.625, 0.625, 0.1333], ["As", 0.875, 0.875, 0.1333], ["In", 0.0013, 0.0014, 0.0884], ["In", 0.2526, 0.2477, 0.0892], ["In", 0.0001, 0.5043, 0.0885], ["In", 0.2478, 0.752, 0.088], ["In", 0.5058, 0.9965, 0.0895], ["In", 0.7515, 0.2479, 0.0881], ["In", 0.5052, 0.4976, 0.0894], ["In", 0.7551, 0.7461, 0.0884], ["As", 0.133, 0.3815, 0.0446], ["As", 0.3891, 0.1314, 0.0457], ["As", 0.1389, 0.8935, 0.0402], ["As", 0.3817, 0.6259, 0.0454], ["As", 0.6352, 0.382, 0.0419], ["As", 0.8734, 0.1188, 0.0426], ["As", 0.6389, 0.8785, 0.0446], ["As", 0.8912, 0.6399, 0.0389], ["In", 0.0029, 0.2538, 0.0046], ["In", 0.2927, 0.0021, 0.9963], ["In", 0.0116, 0.7814, 0.9944], ["In", 0.2921, 0.4711, 0.0032], ["In", 0.5084, 0.2547, 0.9978], ["In", 0.744, 0.0021, 0.9909], ["In", 0.4985, 0.7697, 0.004], ["In", 0.7797, 0.4954, 0.9992], ["O", 0.7016, 0.3708, 0.6453], ["Dy", 0.2877, 0.9989, 0.8808], ["O", 0.5763, 0.0074, 0.4922], ["Nd", 0.0127, 0.7604, 0.8931], ["O", 0.9285, 0.7369, 0.5633], ["O", 0.4604, 0.8825, 0.7904], ["O", 0.1039, 0.6928, 0.9535], ["O", 0.9042, 0.381, 0.9798], ["O", 0.8095, 0.2038, 0.4885], ["Nd", 0.3135, 0.7675, 0.5582], ["O", 0.3646, 0.5742, 0.8035], ["Nd", 0.295, 0.5086, 0.6188], ["O", 0.4363, 0.1597, 0.5831], ["O", 0.9924, 0.0996, 0.7842], ["Nd", 0.0707, 0.7699, 0.7653], ["Nd", 0.8354, 0.0041, 0.7598], ["O", 0.8586, 0.3384, 0.8959], ["Nd", 0.8578, 0.7378, 0.6896], ["O", 0.5576, 0.2968, 0.9388], ["Dy", 0.2166, 0.9953, 0.5161], ["Nd", 0.7538, 0.2549, 0.9437], ["Nd", 0.5922, 0.7652, 0.8979], ["O", 0.1977, 0.3818, 0.6524], ["O", 0.7556, 0.812, 0.6323], ["O", 0.4401, 0.1085, 0.8608], ["O", 0.5884, 0.9372, 0.8759], ["O", 0.0951, 0.1911, 0.958], ["O", 0.6673, 0.148, 0.8916], ["O", 0.7768, 0.564, 0.8271], ["O", 0.1236, 0.9318, 0.8948], ["O", 0.9741, 0.6281, 0.7406], ["Nd", 0.5612, 0.7755, 0.6412], ["Nd", 0.6058, 0.502, 0.6933], ["O", 0.2221, 0.3851, 0.5684], ["O", 0.1981, 0.6823, 0.8697], ["O", 0.8344, 0.9426, 0.5466], ["O", 0.9689, 0.632, 0.6439], ["O", 0.8536, 0.9301, 0.4629], ["Nd", 0.0955, 0.0024, 0.6781], ["O", 0.1882, 0.3543, 0.8204], ["Dy", 0.7485, 0.0476, 0.5033], ["O", 0.6219, 0.1258, 0.9812], ["O", 0.0686, 0.4175, 0.5002], ["O", 0.4473, 0.3796, 0.7226], ["Nd", 0.0106, 0.2834, 0.8632], ["O", 0.3632, 0.3367, 0.9756], ["O", 0.8457, 0.4256, 0.5529], ["O", 0.9534, 0.8756, 0.9488], ["O", 0.2376, 0.9492, 0.8178], ["O", 0.343, 0.3939, 0.4811], ["Dy", 0.9319, 0.3087, 0.5203], ["Nd", 0.5699, 0.7597, 0.7509], ["O", 0.3177, 0.0807, 0.9405], ["Nd", 0.3624, 0.2917, 0.5434], ["O", 0.7956, 0.7377, 0.4991], ["O", 0.3838, 0.8431, 0.8873], ["O", 0.5011, 0.6794, 0.9532], ["O", 0.2923, 0.9684, 0.6876], ["Nd", 0.3256, 0.2274, 0.818], ["Dy", 0.555, 0.0087, 0.8196], ["Nd", 0.0543, 0.4948, 0.687], ["Dy", 0.0617, 0.7309, 0.6015], ["O", 0.3846, 0.8721, 0.9754], ["Nd", 0.525, 0.0394, 0.9293], ["O", 0.9493, 0.3659, 0.7244], ["O", 0.5245, 0.3193, 0.81], ["O", 0.2071, 0.1478, 0.6462], ["Nd", 0.2971, 0.771, 0.6788], ["Nd", 0.5333, 0.5753, 0.5662], ["O", 0.1335, 0.8433, 0.5443], ["O", 0.7906, 0.7884, 0.8799], ["O", 0.3758, 0.7067, 0.6183], ["Nd", 0.3286, 0.9861, 0.7554], ["Nd", 0.8327, 0.4814, 0.7645], ["Dy", 0.0649, 0.0058, 0.8325], ["Nd", 0.0554, 0.502, 0.9484], ["Nd", 0.3009, 0.7182, 0.9326], ["O", 0.7833, 0.5704, 0.6905], ["O", 0.4607, 0.4041, 0.5904], ["O", 0.2243, 0.5996, 0.6796], ["O", 0.2627, 0.1664, 0.5009], ["Dy", 0.3555, 0.0544, 0.6297], ["O", 0.1938, 0.154, 0.8671], ["O", 0.5898, 0.7217, 0.8288], ["Nd", 0.0796, 0.2666, 0.6147], ["Dy", 0.5461, 0.2729, 0.873], ["O", 0.1922, 0.4049, 0.7316], ["O", 0.0557, 0.9999, 0.4907], ["O", 0.7078, 0.5106, 0.9453], ["Nd", 0.7794, 0.9884, 0.8864], ["Nd", 0.2988, 0.2668, 0.6967], ["O", 0.43, 0.5969, 0.8824], ["O", 0.4599, 0.6537, 0.7058], ["Nd", 0.0708, 0.2865, 0.7675], ["O", 0.2687, 0.5309, 0.9462], ["O", 0.4679, 0.1136, 0.7731], ["Nd", 0.822, 0.2681, 0.6846], ["O", 0.9424, 0.3682, 0.8084], ["Dy", 0.5935, 0.0437, 0.6831], ["O", 0.7626, 0.8168, 0.7479], ["Dy", 0.755, 0.7799, 0.5676], ["Nd", 0.5873, 0.2478, 0.612], ["Nd", 0.3471, 0.757, 0.8283], ["O", 0.1821, 0.6179, 0.5778], ["O", 0.6803, 0.1114, 0.5634], ["O", 0.9901, 0.8896, 0.7228], ["O", 0.4669, 0.1684, 0.6698], ["O", 0.3654, 0.605, 0.5295], ["Nd", 0.5047, 0.4882, 0.9326], ["O", 0.5448, 0.8803, 0.7015], ["Nd", 0.8148, 0.5106, 0.6166], ["Dy", 0.7955, 0.4993, 0.8869], ["O", 0.6005, 0.591, 0.6324], ["Dy", 0.5672, 0.2586, 0.7522], ["O", 0.7132, 0.1338, 0.6461], ["O", 0.6364, 0.577, 0.7596], ["O", 0.6173, 0.4413, 0.877], ["O", 0.6651, 0.917, 0.9449], ["Dy", 0.9646, 0.8482, 0.5152], ["O", 0.1325, 0.383, 0.9045], ["O", 0.9565, 0.0853, 0.8758], ["O", 0.3707, 0.3366, 0.882], ["O", 0.9527, 0.5793, 0.9032], ["O", 0.5179, 0.97, 0.6277], ["O", 0.5852, 0.51, 0.5017], ["O", 0.9487, 0.3801, 0.6423], ["O", 0.8444, 0.0855, 0.9477], ["O", 0.2555, 0.7719, 0.7497], ["Dy", 0.2014, 0.5209, 0.522], ["O", 0.9631, 0.1252, 0.6541], ["O", 0.2402, 0.1678, 0.7533], ["O", 0.9602, 0.1888, 0.5681], ["O", 0.7204, 0.6056, 0.5646], ["Dy", 0.0199, 0.0401, 0.9335], ["O", 0.5646, 0.7947, 0.5685], ["O", 0.9803, 0.8436, 0.8214], ["Nd", 0.8426, 0.0692, 0.6006], ["Nd", 0.5243, 0.9876, 0.5591], ["O", 0.7066, 0.3587, 0.7328], ["O", 0.3284, 0.9654, 0.5692], ["Nd", 0.7739, 0.5433, 0.5044], ["O", 0.329, 0.8835, 0.4793], ["O", 0.131, 0.8487, 0.6437], ["Nd", 0.3264, 0.5367, 0.7389], ["Nd", 0.2607, 0.4928, 0.8632], ["O", 0.1356, 0.6357, 0.4745], ["O", 0.6976, 0.1179, 0.7313], ["Nd", 0.7826, 0.7516, 0.8159], ["Dy", 0.2543, 0.2544, 0.9264], ["O", 0.8717, 0.4116, 0.4639], ["Nd", 0.5595, 0.5293, 0.8202], ["O", 0.7356, 0.9755, 0.8146]]}, "structure_after_r2scan": {"lattice_angstrom": [[12.219, 0.0, 0.0], [0.0, 12.219, 0.0], [0.0, 0.0, 34.372]], "sites_fractional": [["In", 0.9736, 0.0122, 0.4402], ["In", 0.2573, 0.2624, 0.4523], ["In", 0.0069, 0.4997, 0.4488], ["In", 0.2216, 0.7489, 0.4476], ["In", 0.4533, 0.9636, 0.4507], ["In", 0.7622, 0.2918, 0.4385], ["In", 0.4332, 0.5277, 0.4738], ["In", 0.7687, 0.7832, 0.445], ["As", 0.1265, 0.3714, 0.4027], ["As", 0.3744, 0.1261, 0.4055], ["As", 0.1114, 0.8816, 0.4007], ["As", 0.3682, 0.6291, 0.4081], ["As", 0.6014, 0.3954, 0.4057], ["As", 0.8668, 0.1428, 0.3954], ["As", 0.6102, 0.8741, 0.4037], ["As", 0.8763, 0.6298, 0.4032], ["In", 0.0063, 0.2548, 0.354], ["In", 0.2501, 0.003, 0.3579], ["In", 0.9974, 0.748, 0.3557], ["In", 0.2518, 0.4996, 0.3586], ["In", 0.5056, 0.2528, 0.3586], ["In", 0.7432, 0.9978, 0.3566], ["In", 0.4973, 0.7437, 0.3575], ["In", 0.7446, 0.4989, 0.3591], ["As", 0.125, 0.125, 0.3111], ["As", 0.375, 0.375, 0.3111], ["As", 0.125, 0.625, 0.3111], ["As", 0.375, 0.875, 0.3111], ["As", 0.625, 0.125, 0.3111], ["As", 0.875, 0.375, 0.3111], ["As", 0.625, 0.625, 0.3111], ["As", 0.875, 0.875, 0.3111], ["In", 0.0, 0.0, 0.2666], ["In", 0.25, 0.25, 0.2666], ["In", 0.0, 0.5, 0.2666], ["In", 0.25, 0.75, 0.2666], ["In", 0.5, 0.0, 0.2666], ["In", 0.75, 0.25, 0.2666], ["In", 0.5, 0.5, 0.2666], ["In", 0.75, 0.75, 0.2666], ["As", 0.125, 0.375, 0.2222], ["As", 0.375, 0.125, 0.2222], ["As", 0.125, 0.875, 0.2222], ["As", 0.375, 0.625, 0.2222], ["As", 0.625, 0.375, 0.2222], ["As", 0.875, 0.125, 0.2222], ["As", 0.625, 0.875, 0.2222], ["As", 0.875, 0.625, 0.2222], ["In", 0.0, 0.25, 0.1777], ["In", 0.25, 0.0, 0.1777], ["In", 0.0, 0.75, 0.1777], ["In", 0.25, 0.5, 0.1777], ["In", 0.5, 0.25, 0.1777], ["In", 0.75, 0.0, 0.1777], ["In", 0.5, 0.75, 0.1777], ["In", 0.75, 0.5, 0.1777], ["As", 0.125, 0.125, 0.1333], ["As", 0.375, 0.375, 0.1333], ["As", 0.125, 0.625, 0.1333], ["As", 0.375, 0.875, 0.1333], ["As", 0.625, 0.125, 0.1333], ["As", 0.875, 0.375, 0.1333], ["As", 0.625, 0.625, 0.1333], ["As", 0.875, 0.875, 0.1333], ["In", 0.9994, 0.0027, 0.087], ["In", 0.2504, 0.2486, 0.088], ["In", 0.9973, 0.5057, 0.0869], ["In", 0.2475, 0.7517, 0.0869], ["In", 0.5039, 0.9973, 0.0878], ["In", 0.7513, 0.2465, 0.0873], ["In", 0.5031, 0.499, 0.0884], ["In", 0.7515, 0.7481, 0.087], ["As", 0.1255, 0.3779, 0.0431], ["As", 0.382, 0.128, 0.0436], ["As", 0.1356, 0.8913, 0.0393], ["As", 0.3774, 0.6235, 0.0435], ["As", 0.6284, 0.3764, 0.0418], ["As", 0.8658, 0.114, 0.0409], ["As", 0.6304, 0.8749, 0.0416], ["As", 0.883, 0.6361, 0.0368], ["In", 0.9935, 0.2499, 0.0024], ["In", 0.2876, 0.9964, 0.9932], ["In", 0.0082, 0.7777, 0.9929], ["In", 0.2794, 0.4736, 0.0006], ["In", 0.4989, 0.2541, 0.9958], ["In", 0.7304, 0.0009, 0.9872], ["In", 0.4895, 0.7654, 0.999], ["In", 0.7705, 0.4857, 0.9972], ["O", 0.6724, 0.3653, 0.6472], ["Dy", 0.2762, 0.9941, 0.8783], ["O", 0.5556, 0.9964, 0.4969], ["Nd", 0.0025, 0.7559, 0.8928], ["O", 0.9181, 0.7532, 0.5695], ["O", 0.4392, 0.8738, 0.7868], ["O", 0.0963, 0.6878, 0.9514], ["O", 0.9004, 0.38, 0.9772], ["O", 0.7884, 0.2046, 0.4898], ["Nd", 0.2911, 0.761, 0.5595], ["O", 0.3388, 0.5661, 0.8036], ["Nd", 0.269, 0.4981, 0.6188], ["O", 0.4105, 0.1531, 0.5859], ["O", 0.9874, 0.0848, 0.7798], ["Nd", 0.0426, 0.7506, 0.7627], ["Nd", 0.828, 0.9845, 0.758], ["O", 0.8441, 0.3351, 0.8933], ["Nd", 0.8312, 0.7233, 0.6918], ["O", 0.5353, 0.2818, 0.9339], ["Dy", 0.208, 0.9894, 0.5153], ["Nd", 0.7334, 0.2536, 0.9381], ["Nd", 0.5681, 0.7708, 0.8938], ["O", 0.169, 0.3728, 0.6531], ["O", 0.7379, 0.7932, 0.636], ["O", 0.4235, 0.1075, 0.8538], ["O", 0.5691, 0.9434, 0.8733], ["O", 0.0872, 0.1797, 0.9577], ["O", 0.6526, 0.1494, 0.8873], ["O", 0.7593, 0.5546, 0.8238], ["O", 0.1113, 0.9279, 0.8915], ["O", 0.953, 0.6062, 0.7407], ["Nd", 0.545, 0.7739, 0.6447], ["Nd", 0.5812, 0.4972, 0.6932], ["O", 0.1991, 0.3762, 0.5693], ["O", 0.1779, 0.6769, 0.8687], ["O", 0.811, 0.9446, 0.5499], ["O", 0.9419, 0.6158, 0.6459], ["O", 0.8386, 0.9301, 0.4664], ["Nd", 0.0746, 0.9843, 0.6757], ["O", 0.1573, 0.3512, 0.8222], ["Dy", 0.7248, 0.0487, 0.5064], ["O", 0.6134, 0.1278, 0.979], ["O", 0.0518, 0.4115, 0.4996], ["O", 0.417, 0.3871, 0.7168], ["Nd", 0.9968, 0.2775, 0.8624], ["O", 0.3588, 0.343, 0.9739], ["O", 0.8309, 0.4263, 0.5549], ["O", 0.9475, 0.8714, 0.9474], ["O", 0.2239, 0.9493, 0.8153], ["O", 0.3215, 0.3968, 0.4871], ["Dy", 0.9139, 0.3087, 0.5215], ["Nd", 0.5555, 0.7512, 0.7516], ["O", 0.3165, 0.0771, 0.9379], ["Nd", 0.3423, 0.2882, 0.5467], ["O", 0.7981, 0.7272, 0.5011], ["O", 0.3666, 0.8347, 0.8819], ["O", 0.49, 0.6718, 0.9487], ["O", 0.2689, 0.9514, 0.6929], ["Nd", 0.2961, 0.2316, 0.8204], ["Dy", 0.5427, 0.9991, 0.8148], ["Nd", 0.0287, 0.4804, 0.688], ["Dy", 0.0435, 0.7089, 0.6064], ["O", 0.3648, 0.8582, 0.9721], ["Nd", 0.5162, 0.0525, 0.9256], ["O", 0.9256, 0.3517, 0.7252], ["O", 0.4802, 0.3206, 0.8067], ["O", 0.1846, 0.137, 0.6516], ["Nd", 0.276, 0.757, 0.678], ["Nd", 0.5185, 0.581, 0.5718], ["O", 0.1264, 0.8349, 0.5388], ["O", 0.7664, 0.79, 0.8811], ["O", 0.3597, 0.6932, 0.6181], ["Nd", 0.3157, 0.9951, 0.7553], ["Nd", 0.809, 0.469, 0.7628], ["Dy", 0.0476, 0.9904, 0.8298], ["Nd", 0.0384, 0.5, 0.9452], ["Nd", 0.291, 0.7114, 0.9276], ["O", 0.7612, 0.5535, 0.6961], ["O", 0.4329, 0.411, 0.5915], ["O", 0.1967, 0.5915, 0.678], ["O", 0.2588, 0.1626, 0.5016], ["Dy", 0.3363, 0.0503, 0.6328], ["O", 0.1815, 0.1549, 0.8704], ["O", 0.5756, 0.7196, 0.8266], ["Nd", 0.0512, 0.252, 0.6192], ["Dy", 0.5261, 0.2702, 0.868], ["O", 0.1685, 0.4018, 0.733], ["O", 0.0406, 0.0054, 0.4945], ["O", 0.6916, 0.4786, 0.9442], ["Nd", 0.7596, 0.9852, 0.8834], ["Nd", 0.2715, 0.2685, 0.6965], ["O", 0.4102, 0.5921, 0.8797], ["O", 0.4389, 0.6667, 0.7035], ["Nd", 0.0482, 0.2804, 0.7673], ["O", 0.2607, 0.5253, 0.9424], ["O", 0.485, 0.0926, 0.7582], ["Nd", 0.7934, 0.2573, 0.6866], ["O", 0.9233, 0.3543, 0.808], ["Dy", 0.5796, 0.0406, 0.6893], ["O", 0.7566, 0.7902, 0.7527], ["Dy", 0.7415, 0.7771, 0.5726], ["Nd", 0.5608, 0.2387, 0.616], ["Nd", 0.3162, 0.7524, 0.8231], ["O", 0.1674, 0.6095, 0.5765], ["O", 0.6524, 0.1131, 0.5645], ["O", 0.9697, 0.8707, 0.7189], ["O", 0.4433, 0.1684, 0.671], ["O", 0.3536, 0.6109, 0.5224], ["Nd", 0.4823, 0.4782, 0.9286], ["O", 0.5816, 0.8688, 0.7021], ["Nd", 0.7895, 0.4987, 0.62], ["Dy", 0.7783, 0.4926, 0.8843], ["O", 0.5878, 0.5882, 0.6348], ["Dy", 0.5241, 0.2693, 0.7492], ["O", 0.6861, 0.1297, 0.6464], ["O", 0.5917, 0.5631, 0.7587], ["O", 0.5974, 0.4355, 0.8741], ["O", 0.6429, 0.9197, 0.9425], ["Dy", 0.9492, 0.8526, 0.5188], ["O", 0.1155, 0.3785, 0.9047], ["O", 0.9416, 0.0784, 0.8719], ["O", 0.3542, 0.3383, 0.8812], ["O", 0.9309, 0.5797, 0.9021], ["O", 0.4934, 0.9625, 0.6336], ["O", 0.5697, 0.5126, 0.5075], ["O", 0.9216, 0.3664, 0.6442], ["O", 0.8289, 0.0834, 0.9439], ["O", 0.2263, 0.7337, 0.7527], ["Dy", 0.1849, 0.5106, 0.5212], ["O", 0.9455, 0.1083, 0.6515], ["O", 0.2413, 0.1748, 0.7567], ["O", 0.9354, 0.1913, 0.5695], ["O", 0.7053, 0.6045, 0.5685], ["Dy", 0.0044, 0.0367, 0.9299], ["O", 0.5512, 0.7932, 0.5727], ["O", 0.9678, 0.8263, 0.8212], ["Nd", 0.8177, 0.0759, 0.6003], ["Nd", 0.505, 0.9812, 0.5637], ["O", 0.676, 0.3449, 0.7334], ["O", 0.315, 0.9542, 0.5694], ["Nd", 0.7538, 0.54, 0.5089], ["O", 0.3151, 0.8801, 0.4785], ["O", 0.1227, 0.8365, 0.6405], ["Nd", 0.299, 0.5384, 0.7387], ["Nd", 0.2406, 0.4904, 0.8626], ["O", 0.1255, 0.6244, 0.4728], ["O", 0.7249, 0.0978, 0.7241], ["Nd", 0.77, 0.7411, 0.8181], ["Dy", 0.2403, 0.2516, 0.9253], ["O", 0.8511, 0.4175, 0.466], ["Nd", 0.5299, 0.5314, 0.8208], ["O", 0.7218, 0.9668, 0.8132]]}, "definitions": "The barrier for holes is the channel's valence edge less the insulator's, and that for electrons is the insulator's conduction edge less the channel's. By our own rule, the glass's valence edge passes over one filled level for every 20 anions, which in oxides usually puts it 0.2 to 0.7 eV under the highest, and with nitrogen can put it further. Its conduction edge passes over up to as many empty levels that are spread over fewer than ten atoms.", "run_times": ["r²SCAN and HSE06 on the channel's crystal in our DFT code (8 atoms): 52 s on 16 vCPUs (AMD EPYC).", "melt, quench and vibrations of the glass with PET-MAD, 6 runs (100 atoms): 1,893 to 3,154 s each on 4 vCPUs (AMD EPYC).", "r²SCAN relaxation of the glass in our DFT code, 6 runs (100 atoms): 210 to 644 s each on 16 vCPUs (Intel Xeon).", "levels of the glass in our DFT code, once with HSE06 and twice with dielectric-dependent PBE0, 6 runs (100 atoms): 318 to 732 s each on 16 vCPUs (Intel Xeon).", "melt and quench of the insulator on the channel with PET-MAD, 10 runs (240 atoms): 828 to 2,774 s each on 16 vCPUs (AMD EPYC, Intel Xeon).", "r²SCAN relaxation of the stack in our DFT code, 10 runs (240 atoms): 406 to 1,346 s each on 16 vCPUs (AMD EPYC, Intel Xeon)."]}